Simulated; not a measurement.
{"formula": "Ag2GaGeS4", "space_group": "I-4", "property": "electric field gradients and quadrupole couplings", "method": {"name": "r²SCAN", "program": "dft", "known_error": "In our tests on 74 crystals, none a known magnet or with a U, 83 quadrupole couplings lay typically 10% from the measured ones, but small ones can be far off, and in four salts with nearly degenerate d orbitals Fe's Mössbauer splittings were mostly 1.6 to 3 times too large."}, "notes": ["The gradients are for atoms at rest. Vzz is the tensor's principal value of largest size. A coupling is the size of eQVzz/h, for the isotope's tabulated quadrupole moment Q (Stone, IAEA, INDC(NDS)-0833, 2021). A site's number counts its element's sites in the structure's order.", "The gradients are those of the magnetic state, whose order, uneven filling of the orbitals or slight distortion can give a site a gradient or an asymmetry that the structure's symmetry forbids. Where it makes a site's atoms differ, the largest is given. An NQR line leaves out the hyperfine field of that order, which would split it."], "caution": "Some of these results are doubtful; see the notes after them.", "values": {"sites": {"Ag1": {"Vzz_1e21_V_per_m2": 4.66, "asymmetry": 0.0}, "Ag2": {"Vzz_1e21_V_per_m2": 2.86, "asymmetry": 0.0}, "Ga": {"Vzz_1e21_V_per_m2": 0.15, "asymmetry": 0.0, "Vzz_axis": "along c", "isotope": "69Ga", "quadrupole_coupling_size_MHz": 0.61, "highest_NQR_line_MHz": 0.305}, "Ge": {"Vzz_1e21_V_per_m2": -0.76, "asymmetry": 0.0, "isotope": "73Ge", "quadrupole_coupling_size_MHz": 3.6, "highest_NQR_line_MHz": 0.6}, "S": {"Vzz_1e21_V_per_m2": -8.39, "asymmetry": 0.95, "isotope": "33S", "quadrupole_coupling_size_MHz": 14.1, "highest_NQR_line_MHz": 8.02}}}, "structure": {"cell": {"a": 5.771, "c": 10.85}, "sites": [["Ag", "2a", 0, 0, 0], ["Ag", "2c", 0, 0.5, 0.25], ["Ga", "2b", 0, 0, 0.5], ["Ge", "2d", 0, 0.5, 0.75], ["S", "8g", 0.221, 0.2397, 0.6209]], "relaxed_in": "r²SCAN", "starting_structure": "a calculated one from the Alexandria database"}, "ground_state": {"method": "r²SCAN", "program": "dft", "energy_above_hull_meV_per_atom": 112, "magnetic_order": "ferromagnetic", "kind_of_order_is_decided_in_this_method": false}, "notes_on_the_results": {"notes": ["By Löwdin's projections, Ga's p orbital along the axis of Vzz holds 0.56 electrons, and the two across it 0.57 each on average. These counts move charge from anions to cations, so they compare only between sites with like neighbours, and to about 0.03 electron. In our tests an imbalance of under 0.2 electron followed the gradient poorly.", "At Ag1, Ag2, Ge and S, a coarser mesh of k-points may change the gradient by up to a quarter, or by 0.04 × 10²¹ V/m² where it is small.", "Where the asymmetry is near 1, Vzz's sign and axis say little.", "The remaining notes are on the crystal's structure and ground state.", "The magnetic order is undecided, since the lowest states are too close to rank with confidence. DFT often gives a metal weak moments that the real one lacks, so this one's may not be real."]}, "run_times": {"this_property": ["r²SCAN single point with electric field gradients, 2 runs (8 atoms, spin-polarised): 63 s (2,304 k-points) and 63 s (1,024 k-points) on 16 vCPUs.", "r²SCAN single point (8 atoms, 576 k-points, spin-polarised): 26 s on 16 vCPUs (AMD EPYC).", "Together these used 41 vCPU-minutes."]}}